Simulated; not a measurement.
{"formula": "Sr2AlGeP", "space_group": "P2_1/m", "property": "point defect", "of": {"defect": "B on Ge's site"}, "method": {"name": "HSE06 supercell at one k-point, with the atoms held where r²SCAN+rVV10 left them after a search in PBEsol, and corrected for its size", "program": "VASP 6.6.1, with our DFT code for the band gap and the permittivities, and pydefect 0.10.1 for the correction"}, "notes": ["Charges from +1 to −1 were calculated, in a supercell of 50 atoms whose images lie 10.9 Å apart. There, at one mean-value k-point, away from Γ, VASP relaxed nine defect structures with PBEsol, and then, with r²SCAN+rVV10, the best at each charge that the defect held. A relaxation stops, often at its first step in the second functional, once it is predicted to gain under 4 meV more in the first or 8 meV in the second, and that gain is counted. One that runs out of steps may have up to 50 meV left. The size correction (after Kumagai and Oba) uses a static permittivity of 17 to 22 by axis.", "Only the nearest neighbours are listed, so longer bonds may be left out."], "caution": "The crystal's structure or ground state is in some doubt; see the notes after the results.", "values": {"host_band_gap_eV": 0.68, "stable_charges": [0, -1], "transition_levels": [{"charges": "0/-1", "above_valence_band_eV": 0.38, "below_conduction_band_eV": 0.3}]}, "structure": {"cell": {"a": 7.521, "b": 4.246, "c": 9.296, "beta": 107.16}, "sites": [["Sr", "2e", 0.176, 0.25, 0.4004], ["Sr", "2e", 0.2295, 0.25, 0.9625], ["Al", "2e", 0.5078, 0.25, 0.7311], ["Ge", "2e", 0.6812, 0.25, 0.3031], ["P", "2e", 0.8235, 0.25, 0.8238]], "relaxed_in": "r²SCAN+rVV10", "starting_structure": "a calculated one from the Alexandria database"}, "ground_state": {"method": "r²SCAN+rVV10", "program": "our DFT code", "energy_above_hull_meV_per_atom": 47, "magnetic_order": "none"}, "notes_on_the_results": {"notes": ["VASP then ran HSE06 on four of the defect's structures and on the perfect cell, with the atoms held. Those are the states that were stable in r²SCAN or might become so, and the hybrid hasn't tested any other charge. The valence-band top is the perfect cell's highest level, moved by r²SCAN's step from its k-point to the true top, and the gap of 0.7 eV is HSE06's by our DFT code.", "As the Fermi level rises through the gap, the defect's charge goes from 0 to −1. (0/−1) lies 0.38 eV above the valence-band top and 0.30 eV below the conduction-band bottom. No positive state was found to be stable in the gap (though the crossing (+1/0) lies only 0.14 eV inside the valence band).", "Counting from the valence-band top, the study from r²SCAN+rVV10's energies, in the same gap, has (0/−1) at 0.38 eV.", "At a charge of −1, it has 2 Al at 2.14 Å and 5 Sr at 3.20 to 3.58 Å, where Ge had 2 Al at 2.52 Å and 5 Sr at 3.39 to 3.56 Å. At a charge of 0, with one unpaired electron and 66% of the atoms' spin on one B, it has 2 Al at 2.13 Å and 4 Sr at 3.55 to 3.60 Å, where Ge had 2 Al at 2.52 Å and 5 Sr at 3.39 to 3.56 Å (of which 1 Sr is now 4.36 Å away), and lies 0.5 Å off the site.", "The remaining notes are on the crystal's structure and ground state.", "In r²SCAN+rVV10, a gap as narrow as this crystal's is often half the real one, or less."], "on_the_method": {"known_error": "Only two deep acceptors' levels were checked, which were 0.06 and 0.13 eV deeper than measured."}}, "run_times": {"this_property": ["Our DFT code, r²SCAN single point, 2 runs (10 atoms): 9 s (36 k-points) and 24 s (144 k-points) on 4 vCPUs (AMD EPYC).", "Our DFT code, r²SCAN single point with band energies (10 atoms, 84 k-points, bands at 142 k-points): 16 s on 16 vCPUs (AMD EPYC).", "Our DFT code, r²SCAN single point with band energies, 3 runs (10 atoms, 84 k-points): from 18 s to 19 s (both of those: bands at 30 k-points) on 4 vCPUs (AMD EPYC), summing to 55 s.", "Our DFT code, HSE06 single point with band energies (10 atoms, 48 k-points, bands at 4 k-points): 1.9 min on 16 vCPUs (Intel Xeon).", "Our DFT code, r²SCAN single point with band energies (10 atoms, 72 k-points, bands at 4 k-points): 12 s on 4 vCPUs (Intel Xeon).", "Our DFT code, r²SCAN DFPT Γ-point phonons, permittivity and Born charges with their ground state (10 atoms, 84 k-points, 360-point k-mesh for the density and further k-points of its own for the field's response): 4.4 min on 16 vCPUs (Intel Xeon).", "pydefect, finite-size charge corrections, 18 runs: 2 to 4 s each on 4 vCPUs, summing to 46 s.", "Its runs, timed or not, include those on the perfect crystal, and the semilocal search for the defect's structures."]}}